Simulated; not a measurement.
{"material": "amorphous InGaZnO₄", "defect": "P in place of O", "method": "These results are calculated by density functional theory, in the hybrid HSE06 unless a key names another functional. The film is modelled by 6 periodic cells, with no surface, which were chosen from 8 for a low energy and a wide gap. First the learned potential PET-MAD-S 1.6 quenched them from the melt at about 60 K/ps, with springs to keep hot anions from pairing. r²SCAN then aged each by keeping whichever of over 100 local disturbances lowered it, and r²SCAN+rVV10 relaxed it to zero stress. Plain r²SCAN then relaxed its atoms once more. Each site is a random O atom of a cell. The film only relaxes about the defect, and isn't melted or annealed with it, so an impurity that was there during growth may be bonded otherwise. Our plane-wave PAW DFT code relaxed each charge at fixed volume and spin, first in r²SCAN (500 eV) from distorted starts and from the neighbouring charges' structures, and then in HSE06 (450 eV) from the best of those, at the k-point (¼, ¼, ¼), with Γ too for the band edges. Spin–orbit coupling and zero-point motion are left out. Charged cells have Kumagai and Oba's correction, and vertical levels that of Gake et al., both in our own code, with the film's dielectric constants from perturbation theory in r²SCAN, at Γ in one to three of its cells.", "known_error": "In our tests, mostly on vacancies, H and main-group guests in oxides and nitrides, a site's thermodynamic level in HSE06 moved by 0.05 eV in VASP at the same structures (root mean square), by 0.2 in a cell four times as large, and by 0.2 with 60% more starts, which moved a mean of six sites by 0.1. Most hardly moved, and a few by 1 eV or more. Those starts moved HSE06's vertical levels by 0.4 eV, and formation energies in both HSE06 and r²SCAN by 0.2, apart from two sites in Si₃N₄. Where we compared them, HSE06's gaps of such cells lay from about 1.5 eV under measured ones (SiO₂ and AlN) to about 1 over (Nb₂O₅), so whether a level near an edge is in a real film's gap isn't settled.", "check_against_measurements": "In HSE06, eleven vertical levels in amorphous oxides were 0.9 eV from measured absorption, photoemission and detrapping energies (root mean square), which misses our bar of 0.6, though an absorption also has the attraction that these leave out. The error in a change was 1.2 eV, against 2.1 for predicting none. HSE06's thermodynamic levels in two silicate glasses failed against redox potentials in melts: under 80% of pairs were in order, and changes were worse than predicting none. A melt compensates each charge and these cells don't, and the errors follow the defect's charge, by about 1 eV for each unit.", "definitions": "A level is the Fermi level at which two relaxed charges are equal in energy, whatever barrier lies between them. A vertical level keeps the atoms of its first charge, and has no attraction between electron and hole. Each method's edges are its own highest filled and lowest empty levels of the same cell with nothing added. They can be tail states, and they and the film's own traps can lie on the miscoordinated atoms that a fast quench leaves. U is the level at which a charge gains an electron less that at which it loses one. It is given only at sites where every carrier is on or beside the defect, so its mean needn't be the difference of the mean levels. A carrier counts as spread if under about half of it lies in a sphere of 15 atoms' volume. So small a cell can't hold a shallow, hydrogen-like state. A state with no unpaired electron is spin-restricted. Each method has its own state of each charge, which is the lowest that it found, except that one with a spread carrier has to be 0.7 eV lower to count, and one with a carrier trapped elsewhere 0.5 eV. Charges that weren't tried can be lower, as the film itself can trap further carriers. A bond is any contact within 0.45 Å of the covalent radii's sum that no third atom bridges at over 80°. Formation energies have the Fermi level at the method's own valence edge, and exchange atoms with black P and O₂ molecules. They leave out what the glass itself gained, where undoing the defect shows a gain. An atom's spin or share is that in its Voronoi cell.", "charges_tried": ["+1", "0", "−1"], "site": "1 of 6", "place_angstrom": [1.33, 4.12, 9.21], "bonds_of_the_O_that_was_there_in_r2scan": "Zn at 1.90, Ga at 1.91, Zn at 1.94, Zn at 1.99 Å", "the_host_cells_atoms_by_number_of_bonds_in_r2scan": {"Ga": {"4": 6, "5": 8, "6": 1}, "In": {"5": 6, "6": 9}, "O": {"2": 1, "3": 20, "4": 38, "5": 1}, "Zn": {"4": 11, "5": 3, "6": 1}}, "structure_before_relaxing_made_from_the_r2scan_host": {"lattice_angstrom": [[10.942, -0.154, -0.306], [-0.154, 10.827, 0.158], [-0.302, 0.157, 10.75]], "positions_angstrom": {"Ga1": [3.92, 10.62, 8.98], "Ga2": [4.67, 2.75, 1.48], "Ga3": [8.18, 0.43, 5.32], "Ga4": [5.01, 9.77, 6.33], "Ga5": [0.41, 10.18, 9.8], "Ga6": [4.98, 7.7, 8.51], "Ga7": [7.88, 6.59, 10.1], "Ga8": [2.89, 10.76, 1.01], "Ga9": [5.82, 5.01, 3.67], "Ga10": [0.45, 5.38, 10.34], "Ga11": [8.26, 3.6, 6.56], "Ga12": [8.92, 6.56, 2.73], "Ga13": [6.26, 7.88, 3.9], "Ga14": [7.44, 6.81, 6.64], "Ga15": [8.37, 9.06, 1.46], "In16": [-0.2, 1.94, 5.29], "In17": [5.55, 2.37, 5.08], "In18": [5.66, 10.84, 2.97], "In19": [5.35, 5.43, 0.11], "In20": [1.69, 7.91, 7.05], "In21": [1.86, 0.28, 6.72], "In22": [2.35, 1.67, 3.27], "In23": [3.07, 6.03, 2.58], "In24": [0.12, 4.09, 2.6], "In25": [2.75, 7.51, -0.29], "In26": [2.45, 4.02, 5.53], "In27": [0.57, 8.9, 2.4], "In28": [7.82, 9.44, 8.82], "In29": [8.68, 3.73, 10.2], "In30": [10.15, 1.23, 0.97], "O31": [9.84, 9.07, 9.24], "O32": [10.08, 5.34, 3.38], "O33": [4.79, 6.64, 4.02], "O34": [7.09, 9.92, 10.76], "O35": [3.82, 6.34, 9.24], "O36": [3.52, 3.52, 7.54], "O37": [9.29, 3.31, 8.1], "O38": [1.39, 9.42, 11.23], "O39": [9.79, 8.13, 3.26], "O40": [4.58, 4.26, 5.17], "O41": [9.6, 5.67, 9.81], "O42": [6.87, 3.57, 4.03], "O43": [8.33, 0.29, 7.45], "O44": [0.33, 1.56, 7.42], "O45": [2.93, 1.9, 1.26], "O46": [1.66, 6.07, 0.93], "O47": [4.3, 7.04, 1.15], "O48": [4.81, 9.42, 4.46], "O49": [6.53, 3.07, 7.01], "O50": [3.78, 11.0, 7.17], "O51": [2.11, 4.25, 3.4], "O52": [8.77, 2.26, 5.42], "O53": [2.21, -0.34, 2.62], "O54": [9.93, 10.03, 1.48], "O55": [2.04, 1.89, 5.3], "O56": [8.43, 5.36, 6.09], "O57": [6.29, 0.52, 5.81], "O58": [7.02, 4.96, 10.36], "O59": [2.82, 0.84, 9.75], "O60": [5.72, 6.28, 7.21], "O61": [6.14, 7.41, 10.08], "O62": [4.22, 3.69, 10.53], "O63": [6.76, 8.94, 2.45], "O64": [2.45, 5.96, 6.43], "O65": [1.06, 6.87, 9.0], "O66": [7.18, 8.17, 5.47], "O67": [4.83, 4.52, 2.15], "O68": [5.95, 9.24, 7.88], "O69": [6.26, 1.79, 1.43], "O70": [7.18, 6.3, 3.23], "O71": [4.48, 1.68, 3.42], "O72": [1.47, 9.47, 5.53], "O73": [0.13, 1.08, 10.25], "O74": [8.47, 7.42, 11.72], "O75": [7.66, 0.65, 3.5], "O76": [-0.36, 7.47, 6.56], "O77": [9.75, 10.63, 5.23], "O78": [3.97, 8.96, 9.68], "O79": [1.44, 9.65, 8.36], "O80": [11.18, 1.84, 2.84], "O81": [5.44, 1.08, 9.13], "O82": [4.58, 10.18, 1.33], "O83": [0.31, 4.06, 5.92], "O84": [2.0, 7.68, 3.3], "O85": [8.15, 7.33, 8.29], "O86": [9.11, 3.06, 1.6], "O87": [3.84, 8.24, 6.88], "O88": [8.72, 1.49, -0.64], "O89": [0.32, 3.55, 0.58], "Zn90": [0.23, 3.51, 7.78], "Zn91": [1.79, 2.4, -0.31], "Zn92": [9.68, 1.3, 8.42], "Zn93": [5.19, 4.44, 7.19], "Zn94": [7.72, 2.47, 2.73], "Zn95": [6.65, 0.99, 10.67], "Zn96": [2.66, 5.19, 8.29], "Zn97": [6.65, 1.21, 7.69], "Zn98": [10.31, 8.85, 5.02], "Zn99": [5.57, 8.6, 0.63], "Zn100": [10.29, 5.62, 5.32], "Zn101": [4.0, 2.49, 9.1], "Zn102": [2.89, 9.17, 4.14], "Zn103": [4.2, 6.64, 5.83], "Zn104": [10.15, 7.34, 8.29], "P105": [1.33, 4.12, 9.21]}}, "gap_in_hse06_ev": 2.77, "gap_in_r2scan_ev": 1.57, "levels": [{"charges": "+1/0", "above_valence_edge_in_hse06_ev": 3.91, "below_conduction_edge_in_hse06_ev": -1.14, "above_valence_edge_in_r2scan_ev": 2.97, "notes_on_hse06": ["Here it lies above the conduction edge, so charge 0 is at best metastable."]}, {"charges": "0/−1", "above_valence_edge_in_hse06_ev": 1.9, "below_conduction_edge_in_hse06_ev": 0.87, "above_valence_edge_in_r2scan_ev": 1.03, "notes_on_hse06": ["Here neither charge is the lowest anywhere in the gap."]}, {"charges": "+1/−1", "above_valence_edge_in_hse06_ev": 2.91, "below_conduction_edge_in_hse06_ev": -0.14, "above_valence_edge_in_r2scan_ev": 2.0, "notes_on_hse06": ["Here it lies above the conduction edge, so charge −1 is at best metastable."]}], "vertical_levels": [{"from_charge": "0", "to_charge": "+1", "above_valence_edge_in_hse06_ev": 1.0, "below_conduction_edge_in_hse06_ev": 1.77}, {"from_charge": "0", "to_charge": "−1", "above_valence_edge_in_hse06_ev": 3.4, "below_conduction_edge_in_hse06_ev": -0.63, "notes_on_hse06": ["Here it lies within the conduction band."]}, {"from_charge": "−1", "to_charge": "0", "above_valence_edge_in_hse06_ev": 0.85, "below_conduction_edge_in_hse06_ev": 1.92}], "u_by_charge_in_hse06_ev": {"0": -2.02}, "states_in_hse06": [{"charge": "+1", "unpaired_electrons": 0, "carriers": "on or beside the defect", "lowest_of_the_charges_tried_at_fermi_levels": "throughout the gap", "formation_energy_in_r2scan_ev": 2.64, "correction_included_in_hse06_ev": 0.12, "bonds_of_the_added_P": "O at 1.67, Zn at 2.21, Zn at 2.26, Zn at 2.27 Å", "new_bonds_between_anions": ["O89–P105 at 1.67 Å"], "unpaired_electrons_tried_in_either_method": [0, 2], "starts": {"HSE06": 1, "r²SCAN": 16}, "largest_force_ev_per_angstrom": 0.025, "relaxed_positions_of_atoms_that_moved_over_0.15_angstrom": {"Ga1": [4.59, 10.7, 8.57], "Ga2": [4.64, 2.64, 1.37], "Ga3": [8.39, 0.59, 4.59], "Ga4": [5.45, 9.63, 6.02], "Ga5": [0.33, 9.86, 10.01], "Ga7": [7.72, 6.56, 10.17], "Ga8": [2.89, 10.44, 1.49], "Ga9": [5.6, 4.88, 3.63], "Ga10": [0.05, 6.18, 10.84], "Ga11": [7.86, 3.73, 5.44], "Ga12": [8.76, 6.47, 2.9], "Ga13": [6.05, 7.84, 3.79], "In16": [0.0, 1.94, 5.44], "In17": [5.11, 1.98, 5.3], "In18": [5.82, 10.88, 2.95], "In19": [5.18, 5.4, 0.1], "In21": [2.12, 0.38, 7.07], "In23": [2.85, 6.18, 2.71], "In24": [0.12, 4.28, 2.64], "In25": [2.91, 7.81, -0.53], "In27": [0.49, 8.53, 2.58], "In30": [10.0, 1.0, 1.38], "O31": [9.76, 8.77, 9.48], "O32": [9.78, 5.13, 3.59], "O33": [4.61, 6.54, 4.0], "O35": [3.77, 6.49, 9.16], "O36": [3.57, 3.66, 7.49], "O37": [8.94, 3.06, 8.17], "O38": [1.48, 9.31, 11.44], "O39": [9.71, 7.96, 3.52], "O40": [4.53, 4.09, 5.06], "O41": [9.37, 5.73, 9.74], "O42": [6.88, 3.54, 3.88], "O43": [8.57, 0.26, 7.6], "O45": [3.04, 1.53, 1.17], "O46": [0.68, 6.48, 1.8], "O47": [3.89, 6.86, 1.07], "O48": [4.77, 9.33, 4.27], "O49": [6.51, 3.0, 6.57], "O50": [4.24, 11.13, 6.68], "O52": [8.92, 2.29, 5.18], "O53": [2.08, -0.39, 2.9], "O54": [10.03, 9.76, 1.53], "O55": [2.18, 1.93, 5.33], "O57": [6.61, 0.33, 4.96], "O59": [3.17, 0.91, 8.85], "O64": [2.41, 6.03, 6.57], "O65": [0.92, 6.98, 9.46], "O66": [6.79, 8.2, 5.49], "O67": [4.77, 4.4, 2.06], "O68": [5.99, 9.42, 7.85], "O70": [6.99, 6.25, 3.33], "O72": [1.48, 9.67, 5.84], "O73": [0.23, 0.76, 10.36], "O74": [8.33, 7.28, 11.86], "O75": [8.24, 0.79, 2.73], "O77": [9.85, 10.69, 5.02], "O78": [4.18, 9.18, 9.57], "O79": [1.48, 9.46, 8.59], "O81": [5.87, 1.28, 8.92], "O82": [4.62, 10.06, 1.42], "O84": [1.96, 7.71, 3.79], "O85": [7.99, 7.38, 8.22], "O86": [9.33, 3.36, 1.41], "O88": [8.91, 1.43, -0.35], "O89": [0.88, 4.26, 0.37], "Zn90": [-0.18, 3.63, 7.9], "Zn91": [2.17, 1.62, -0.66], "Zn92": [9.93, 1.2, 8.62], "Zn93": [5.24, 4.43, 6.99], "Zn94": [7.74, 2.74, 2.36], "Zn96": [2.58, 5.16, 8.45], "Zn97": [7.44, 1.78, 7.75], "Zn99": [5.68, 8.75, 0.49], "Zn101": [4.27, 2.56, 8.91], "Zn102": [2.83, 9.31, 4.44], "Zn104": [10.01, 7.25, 8.24], "P105": [1.21, 3.85, 9.68]}}, {"charge": "0", "unpaired_electrons": 1, "carriers": "on or beside the defect", "formation_energy_in_r2scan_ev": 5.6, "bonds_of_the_added_P": "Zn at 2.20, Zn at 2.21, Zn at 2.22, Ga at 2.31 Å", "atoms_with_most_spin": [{"atom": "P105", "spin": 0.37}, {"atom": "O36", "spin": 0.28, "from_the_added_atom_angstrom": 2.4, "bonds": "Zn at 1.94, Zn at 1.96, In at 2.43 Å"}], "other_minima": [{"uncorrected_energy_over_this_in_hse06_ev": -0.51, "unpaired_electrons": 1, "carriers": "some spread over the cell"}], "unpaired_electrons_tried_in_either_method": [1], "starts": {"HSE06": 2, "r²SCAN": 16}, "largest_force_ev_per_angstrom": 0.028, "relaxed_positions_of_atoms_that_moved_over_0.15_angstrom": {"In20": [1.59, 8.17, 6.88], "In21": [1.91, 0.44, 6.72], "O44": [0.22, 1.52, 7.31], "O46": [1.63, 6.25, 0.92], "O48": [4.93, 9.35, 4.52], "O59": [2.86, 0.8, 9.91], "O62": [4.49, 3.67, 10.52], "O64": [2.37, 6.12, 6.21], "O65": [1.22, 7.15, 8.81], "O66": [7.51, 8.08, 5.33], "O68": [6.05, 9.17, 7.76], "O71": [4.47, 1.52, 3.57], "O72": [1.67, 9.71, 5.48], "O77": [9.62, 10.55, 5.25], "O79": [1.53, 9.84, 8.37], "O82": [4.6, 10.08, 1.44], "O83": [0.22, 4.04, 5.75], "Zn90": [0.09, 3.51, 7.62], "Zn91": [1.81, 2.15, -0.18], "Zn96": [2.52, 5.73, 8.09], "Zn98": [9.54, 8.67, 5.03], "Zn103": [4.16, 6.78, 5.77], "P105": [1.67, 3.94, 9.08]}}, {"charge": "−1", "unpaired_electrons": 0, "formation_energy_in_r2scan_ev": 6.64, "correction_included_in_hse06_ev": -0.01, "bonds_of_the_added_P": "Zn at 2.18, Zn at 2.20, Zn at 2.23, Ga at 2.27, Zn at 2.58 Å", "unpaired_electrons_tried_in_either_method": [0], "starts": {"HSE06": 1, "r²SCAN": 9}, "largest_force_ev_per_angstrom": 0.017, "relaxed_positions_of_atoms_that_moved_over_0.15_angstrom": {"Ga2": [4.71, 2.8, 1.32], "Ga10": [0.49, 5.21, 10.5], "In16": [-0.26, 1.79, 5.26], "In17": [5.21, 2.42, 5.38], "In20": [1.61, 8.18, 6.87], "In21": [1.93, 0.44, 6.74], "In24": [0.04, 3.99, 2.74], "O35": [3.95, 6.35, 9.15], "O36": [3.84, 3.08, 7.11], "O40": [4.46, 4.48, 5.12], "O42": [6.64, 3.46, 4.16], "O48": [4.94, 9.35, 4.53], "O59": [2.81, 0.74, 9.92], "O62": [4.59, 3.66, 10.39], "O64": [2.34, 6.1, 6.21], "O65": [1.24, 7.15, 8.79], "O66": [7.5, 8.06, 5.33], "O68": [6.07, 9.15, 7.77], "O71": [4.39, 1.42, 3.78], "O72": [1.68, 9.72, 5.47], "O77": [9.57, 10.54, 5.29], "O79": [1.44, 9.82, 8.34], "O82": [4.59, 10.08, 1.47], "O83": [0.22, 4.04, 5.78], "O86": [9.04, 3.01, 1.74], "O89": [0.22, 3.48, 0.7], "Zn90": [0.12, 3.49, 7.66], "Zn91": [1.8, 2.14, -0.2], "Zn94": [7.64, 2.46, 2.9], "Zn96": [2.5, 5.74, 8.09], "Zn98": [9.51, 8.67, 5.06], "Zn101": [3.94, 2.59, 8.98], "P105": [1.74, 3.95, 9.08]}}]}